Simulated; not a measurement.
{"formula": "Rb3Ce2TmS6", "space_group": "C2/m", "property": "refractive index and optical absorption", "method": {"name": "r²SCAN+rVV10 by independent particles, moved to HSE06's gap, without excitons, local fields, phonons or spin–orbit coupling", "program": "our DFT code", "known_error": "We have no test on magnets or with 4f electrons held in the core, and in our tests on 54 other crystals with direct gaps over 1.2 eV, it missed the refractive index measured below the gap by 3% on average."}, "notes": ["Spin–orbit coupling, which is left out, splits a partly filled f shell, and may change the gap and this spectrum markedly.", "The onsets share the error of HSE06's gap. We have no test on such magnets, and in our tests on 44 magnetic insulators of 3d metals HSE06 missed the measured gap by 0.7 eV on average.", "The remaining notes are on the crystal's structure and ground state.", "Tm is calculated as trivalent, with its 4f electrons held in the core, so their moment and levels are left out. Its PAW file is pslibrary's, regenerated with an added f projector that was set by agreement with VASP.", "r²SCAN leaves the 4f electron of trivalent Ce at the Fermi level, which can make an insulator a metal. A partly filled 4f shell has several states in r²SCAN, and a calculation can end in one that is up to 0.1 eV per atom above the lowest. Tm's empty 4f level may really lie below the conduction band, and narrow the gap.", "r²SCAN+rVV10 can choose the wrong magnetic order, or give one to a crystal that really has none."], "caution": "Some of these results are doubtful; see the notes after them.", "values": {"refractive_index_at_long_wavelengths": 2.0, "electronic_permittivity": 3.99, "refractive_index_at_589_nm": 2.05, "refractive_index_at_589_nm_by_polarisation": {"perpendicular to the ab plane": 1.99, "along b": 2.08, "along a": 2.08}, "birefringence_at_long_wavelengths": 0.083, "birefringence_at_589_nm": 0.097, "abbe_number": 25, "onset_of_direct_absorption_at_1_per_μm_eV": 3.11, "onset_above_band_gap_eV": 0.07, "onset_of_direct_absorption_at_10_per_μm_eV": 5.42, "direct_absorption_at_589_nm_per_μm": 0, "efficiency_of_an_ideal_solar_cell_0.5_μm_thick_by_direct_absorption_percent": 2.9}, "structure": {"cell": {"a": 7.196, "b": 12.463, "c": 7.972, "beta": 107.52}, "sites": [["Rb", "2a", 0, 0, 0], ["Rb", "4g", 0, 0.3314, 0], ["Ce", "4h", 0, 0.1665, 0.5], ["Tm", "2d", 0, 0.5, 0.5], ["S", "4i", 0.246, 0, 0.6967], ["S", "8j", 0.2252, 0.3401, 0.696]], "relaxed_in": "r²SCAN+rVV10", "starting_structure": "a calculated one from the Alexandria database"}, "ground_state": {"method": "r²SCAN+rVV10", "program": "our DFT code", "energy_above_hull_meV_per_atom": 8, "magnetic_order_without_the_4f_moments_of_Tm": "antiferromagnetic"}, "notes_on_the_results": {"notes": ["Every transition is moved up by 2.16 eV, which makes the least direct gap 3.04 eV, as in HSE06. That is also its band gap.", "The transition across r²SCAN+rVV10's least direct gap is weak: its Kane energy 2|p|²/m is 0.01 eV, as a mean over polarisations. That is summed over the 2 transitions within about 0.03 eV of the lowest. The first transition at that point whose mean Kane energy is 1 eV or more lies 2.35 eV higher.", "Some polarisation reaches 1 per μm at 3.09 eV, and at 3.21 eV all of them do, a spread of 0.12 eV. The first polarisation lies along a and the last perpendicular to the ab plane, 89° apart.", "Up to 10 eV, the mean ε₂, smoothed by 0.1 eV, has peaks of 0.27 at 3.2 eV, 5.5 at 6.5 eV and 6.9 at 8.8 eV.", "Sunlight (AM1.5G) offers 1.7 mA/cm² above the band gap of 3.04 eV, of which a film 500 nm thick on a mirror, with no reflection at its front, absorbs 1.2. With only the radiative loss of a perfect absorber with that gap, a film's efficiency would be 2.9%. That is as uncertain as the absorption near the edge.", "The shift exceeds the gap that it corrects, so the strength of the absorption near the edge is uncertain. Where that absorption is strong, the index is uncertain too, even at long wavelengths. In a magnet one shift for all transitions is crude, and those within an ion's own shell, which colour many such crystals, are missing. The 4f electrons of Tm are held in the core, so every transition from or to them is missing, and the real crystal can absorb light below these onsets. r²SCAN+rVV10 misplaces the f levels of Ce, so the transitions from or to them are unreliable.", "The remaining notes are on the crystal's structure and ground state.", "Beside the open 4f shell of trivalent Ce, the gap in r²SCAN+rVV10 usually opens at the 4f levels, and one of this size was typically a third of HSE06's in our tests."]}, "run_times": {"this_property": ["Our DFT code, HSE06 single point with band energies (24 atoms, 12 k-points, bands at 3 k-points, spin-polarised): 3.2 min on 32 vCPUs (AMD EPYC).", "Our DFT code, r²SCAN+rVV10 single point with independent-particle optics, 2 runs (24 atoms, 81 k-points, spin-polarised): 53 s (1 k-point for the optics, 96 empty bands) and 24 min (179 empty bands, k·p interpolation between the k-points) on 16 vCPUs (AMD EPYC).", "Together these used 8.3 vCPU-hours."]}}